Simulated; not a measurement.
{"material": "amorphous Sn₆₁Al₂₁Mg₁₈ oxide", "family": "amorphous oxide semiconductors", "design": {"base": "Sn", "second": "Al", "second_percent": 21, "third": "Mg", "third_percent": 18, "fourth": null, "fourth_percent": 0}, "nominal_atomic_percent": {"Al": 7.73, "Mg": 6.63, "O": 63.17, "Sn": 22.47}, "method": "One cell of this glass, which learned potentials quenched from the melt and DFT then relaxed. One cell's values scatter about the glass's. Springs kept the hot anions from pairing. So fast a quench leaves more disorder than a real glass has, and the composition may really crystallise or unmix. VASP then calculated the cells in r²SCAN+rVV10 at one k-point, without spin. A cell counts as relaxed if no force is over 0.15 eV/Å. A learned potential proposes how the ions follow a strain or a field, and directions in which it slides are pinned. That can leave one cell's modulus a fifth too high. The moduli are Voigt's averages, an upper bound. Neighbours are counted within 1.32 times the cation's usual distance to its three nearest anions, and their means are over the cations. The mean bond length averages each kind of bond's median. The formation energy is from the elements' crystals and molecules, whose runs had their own cutoff and k-meshes, with no correction. The electrons' responses are plain r²SCAN's. The spectrum is of independent electrons on a finer mesh, with the empty bands raised by HSE06's shift. Tauc's line is fitted where α is 30,000 to 200,000 per cm, and no gap is given where it ends well below the cells' lowest transitions. The index is at 633 nm, from ε∞ in a finite field, with that spectrum's dispersion.", "check_against_measurements": {"summary": "Against measurements on dense films and bulk glasses of oxides and oxynitrides, this method's mean error, and its root-mean-square error in a change, were: density 1% low and 5% (45 cases); Young's modulus 18% low and 21% (29 cases); index 1% high and 3% (34 cases); dielectric constant κ 3% low and 37% (76 cases); Tauc gap 13% low and 23% (31 cases, and 1 with no value). Over amorphous materials of all sorts, they were 1% high and 2% for 50 bond lengths, and 1% high and 13% for 53 coordination numbers. No formation energy or thermal conductivity was compared.", "properties": {"density": {"bar": "met", "least_change_taken_as_resolved": "12%"}, "Young's modulus": {"bar": "missed, with an error in a change of 21% (23% among films), against a bar of 11% and 64% for predicting no change", "least_change_taken_as_resolved": "26%"}, "refractive index": {"bar": "missed, with an error in a change of 4.1% among films, against a bar of 3.5% and 19% for predicting no change", "least_change_taken_as_resolved": "7%"}, "dielectric constant κ": {"bar": "missed, with an error in a change of 37% (45% among films), against a bar of 15% and 90% for predicting no change", "least_change_taken_as_resolved": "57%"}, "mean bond length": {"bar": "missed, with an error in a change of 2.7% among films, against a bar of 2% and 22% for predicting no change", "least_change_taken_as_resolved": "4%"}, "mean coordination number": {"bar": "missed, with an error in a change of 13% (15% among films), against a bar of 10% and 69% for predicting no change", "least_change_taken_as_resolved": "17%"}}}, "atoms_in_the_cell": {"Al": 8, "Mg": 7, "O": 65, "Sn": 23}, "density_g_per_cm3": 5.712, "youngs_modulus_gpa": 156.586, "mean_coordination": 5.579, "mean_bond_length_angstrom": 2.024, "formation_energy_ev_per_atom": -2.192, "static_dielectric_constant": 13.166, "refractive_index": 1.983, "tauc_gap_ev": 2.557, "bulk_modulus_gpa": 128.638, "shear_modulus_gpa": 60.359, "electronic_dielectric_constant": 3.76, "hse06_gap_between_levels_at_gamma_ev": 2.236, "failures": [], "structure_from_the_learned_potential": {"cubic_cell_side_angstrom": 10.67, "positions_angstrom": {"Al": [[4.997, 6.781, 8.07], [6.225, 10.252, 2.67], [8.05, 6.639, 9.453], [4.484, 9.893, 10.218], [0.698, 9.207, 3.774], [5.217, 5.111, 5.355], [7.946, 7.68, 1.743], [5.862, 1.448, 9.41]], "Mg": [[7.337, 1.912, 1.365], [2.572, 7.338, 5.448], [8.982, 4.043, 9.812], [6.777, 3.968, 7.635], [1.69, 5.253, 7.509], [0.001, 1.228, 3.877], [6.162, 2.077, 4.573]], "O": [[4.787, 9.335, 1.264], [10.308, 3.026, 0.036], [9.285, 1.655, 2.327], [7.511, 3.999, 1.434], [4.657, 1.146, 5.587], [4.794, 3.621, 0.466], [5.694, 1.506, 2.531], [5.472, 5.886, 2.113], [2.611, 9.389, 6.381], [2.526, 6.978, 1.49], [0.799, 9.508, 2.034], [9.249, 4.1, 3.736], [2.424, 2.483, 0.208], [0.35, 5.259, 2.017], [7.405, 3.316, 5.805], [6.659, 7.465, 8.596], [0.163, 1.441, 8.238], [7.903, 8.64, 5.901], [1.278, 10.641, 4.659], [4.756, 1.052, 0.023], [7.204, 6.923, 0.373], [9.577, 5.881, 10.259], [3.241, 3.795, 2.788], [8.473, 9.983, 9.029], [10.42, 0.19, 10.57], [2.143, 1.889, 5.782], [0.636, 4.136, 6.042], [5.371, 2.613, 8.198], [7.489, 10.586, 1.38], [1.082, 7.916, 10.034], [4.637, 5.709, 9.625], [9.358, 5.829, 5.728], [4.093, 8.405, 9.177], [6.746, 6.146, 4.794], [2.759, 0.889, 8.135], [3.09, 0.53, 2.716], [8.65, 6.416, 2.763], [5.594, 5.404, 7.042], [7.495, 1.958, 9.929], [7.034, 8.559, 2.963], [9.283, 8.5, 0.851], [9.7, 10.074, 3.668], [0.996, 9.745, 8.472], [4.259, 6.546, 4.556], [5.73, 10.409, 8.961], [7.155, 0.426, 4.145], [10.108, 9.753, 6.443], [0.909, 2.752, 3.256], [0.016, 7.771, 4.524], [5.025, 9.546, 3.959], [1.727, 5.26, 9.658], [2.718, 3.634, 8.062], [7.567, 0.528, 7.056], [5.73, 3.945, 4.023], [5.377, 8.4, 6.588], [8.881, 3.262, 7.97], [2.669, 10.178, 10.624], [3.751, 3.993, 5.667], [7.318, 4.959, 9.333], [1.787, 5.678, 4.199], [0.962, 7.154, 7.043], [2.514, 8.65, 3.765], [3.285, 6.664, 7.358], [9.222, 7.591, 8.403], [9.8, 1.602, 5.565]], "Sn": [[3.971, 2.057, 1.65], [7.252, 4.948, 3.251], [3.401, 10.473, 4.688], [1.126, 0.298, 6.745], [6.101, 8.012, 4.739], [6.838, 9.28, 7.76], [3.549, 5.816, 2.794], [9.351, 3.581, 5.967], [6.094, 5.219, 0.3], [2.368, 8.267, 8.235], [9.782, 7.689, 6.445], [3.343, 4.119, 9.826], [1.533, 0.985, 9.789], [8.833, 1.275, 8.547], [9.457, 10.384, 1.656], [3.763, 2.315, 6.99], [2.074, 3.623, 4.622], [0.732, 6.251, 0.334], [8.569, 10.602, 5.356], [10.229, 3.373, 1.922], [10.334, 5.917, 3.889], [10.11, 8.999, 9.624], [2.82, 9.214, 1.771]]}}, "structure_relaxed_by_dft": {"cubic_cell_side_angstrom": 10.651, "positions_angstrom": {"Al": [[4.993, 6.775, 8.048], [6.2, 10.225, 2.655], [8.039, 6.631, 9.44], [4.47, 9.885, 10.198], [0.695, 9.182, 3.768], [5.221, 5.095, 5.351], [7.939, 7.662, 1.744], [5.846, 1.45, 9.398]], "Mg": [[7.322, 1.904, 1.366], [2.585, 7.323, 5.442], [8.978, 4.033, 9.789], [6.773, 3.964, 7.626], [1.679, 5.248, 7.497], [0.005, 1.226, 3.862], [6.148, 2.066, 4.564]], "O": [[4.783, 9.332, 1.27], [10.311, 3.005, 0.017], [9.276, 1.65, 2.317], [7.506, 3.981, 1.429], [4.651, 1.144, 5.584], [4.792, 3.619, 0.472], [5.681, 1.499, 2.532], [5.468, 5.88, 2.109], [2.614, 9.38, 6.375], [2.526, 6.971, 1.485], [0.795, 9.489, 2.027], [9.232, 4.08, 3.728], [2.415, 2.491, 0.222], [0.351, 5.255, 2.014], [7.385, 3.302, 5.792], [6.651, 7.457, 8.585], [0.152, 1.443, 8.22], [7.88, 8.618, 5.89], [1.272, 10.616, 4.654], [4.742, 1.056, 0.027], [7.194, 6.911, 0.376], [9.566, 5.864, 10.243], [3.239, 3.791, 2.779], [8.455, 9.962, 9.006], [10.398, 0.191, 10.555], [2.14, 1.882, 5.767], [0.64, 4.133, 6.018], [5.359, 2.62, 8.193], [7.469, 10.565, 1.366], [1.088, 7.91, 10.016], [4.631, 5.707, 9.608], [9.335, 5.808, 5.724], [4.081, 8.399, 9.166], [6.746, 6.124, 4.787], [2.751, 0.894, 8.131], [3.076, 0.534, 2.719], [8.642, 6.403, 2.766], [5.598, 5.396, 7.033], [7.48, 1.956, 9.912], [7.021, 8.538, 2.958], [9.271, 8.477, 0.847], [9.685, 10.056, 3.66], [0.988, 9.735, 8.452], [4.268, 6.537, 4.552], [5.709, 10.397, 8.939], [7.142, 0.423, 4.125], [10.086, 9.731, 6.43], [0.914, 2.749, 3.239], [10.65, 7.754, 4.511], [5.014, 9.528, 3.961], [1.722, 5.252, 9.655], [2.703, 3.627, 8.055], [7.543, 0.528, 7.031], [5.713, 3.933, 4.007], [5.355, 8.367, 6.583], [8.861, 3.261, 7.952], [2.66, 10.175, 10.609], [3.755, 3.984, 5.663], [7.312, 4.95, 9.315], [1.795, 5.674, 4.194], [0.954, 7.144, 7.024], [2.504, 8.622, 3.757], [3.28, 6.649, 7.345], [9.208, 7.573, 8.39], [9.795, 1.595, 5.562]], "Sn": [[3.962, 2.061, 1.653], [7.248, 4.926, 3.247], [3.392, 10.455, 4.687], [1.108, 0.305, 6.731], [6.089, 7.987, 4.732], [6.815, 9.265, 7.743], [3.551, 5.812, 2.789], [9.333, 3.571, 5.955], [6.084, 5.209, 0.298], [2.363, 8.256, 8.215], [9.754, 7.671, 6.433], [3.34, 4.121, 9.813], [1.52, 1.004, 9.778], [8.807, 1.269, 8.523], [9.434, 10.361, 1.65], [3.754, 2.311, 6.984], [2.081, 3.614, 4.607], [0.73, 6.255, 0.338], [8.549, 10.58, 5.34], [10.214, 3.369, 1.904], [10.322, 5.892, 3.89], [10.096, 8.99, 9.604], [2.81, 9.202, 1.765]]}}, "run_times": ["melt and quench on the learned potential PET-MAD-S 1.6 (with VASP's single points, to correct its pressure), 6 runs (101 to 103 atoms): 3,691 to 4,917 s each on 16 vCPUs (AMD EPYC).", "r²SCAN+rVV10 relaxation in VASP, 6 runs (101 to 103 atoms): 361 to 2,819 s each on 16 vCPUs (AMD EPYC).", "r²SCAN response to a field in VASP, 4 runs (101 to 103 atoms): 1,392 to 2,432 s each on 16 vCPUs (AMD EPYC, Intel Xeon).", "r²SCAN+rVV10 force constants in VASP, 4 runs (101 to 103 atoms): 781 to 900 s each on 16 vCPUs (AMD EPYC).", "r²SCAN+rVV10 elastic constants in VASP, 6 runs (101 to 103 atoms): 916 to 1,452 s each on 16 vCPUs (AMD EPYC, Intel Xeon).", "HSE06 levels in VASP, 4 runs (101 to 103 atoms): 197 to 339 s each on 16 vCPUs (AMD EPYC, Intel Xeon).", "r²SCAN optical spectrum in VASP, 4 runs (101 to 103 atoms): 1,327 to 2,115 s each on 16 vCPUs (AMD EPYC, Intel Xeon)."]}